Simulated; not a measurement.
{"formula": "La3Pt13B2", "space_group": "P6/mmm", "property": "relaxed structure and formation energy", "method": {"name": "r²SCAN", "program": "our DFT code", "known_error": "On alloys and other crystals with few anions or none in our tests, it missed measured formation enthalpies by 0.05 eV per atom and volumes by 1.5% on average. Its competing phases and elements may have used any of our builds. Put on one zero, their energies agreed within 0.13 meV per atom in nine of ten, but about one magnetic run in fifty ended in another state."}, "notes": ["A learned potential took the relaxation's first steps, and DFT finished it. No distortion of lower symmetry was looked for, except any that an order of spins or orbitals brings, so the crystal may be unstable against one.", "The values with spin–orbit coupling rest on a further run, with no atom moved. All the others leave it out. In our tests on six compounds, our DFT code and VASP differed by 0.01 eV per atom on average in the coupling's effect on the formation energy.", "The hull is built from a list of measured and predicted phases of these elements, in the same method. Most of those were relaxed by a learned potential and then loosely by DFT, which in a few left the potential's cell as it was.", "In our tests the cohesive energies of 22 transition metals missed by 0.4 eV per atom on average, and a compound carries its elements' errors in proportion.", "The states at the Fermi level are averaged over about 0.1 eV.", "A label such as La1 counts that element's sites, in the structure's order.", "The formation energy is relative to double hcp La, fcc Pt and α-rhombohedral B.", "Our list of phases has no other structure of this formula, so none was compared."], "structure": {"cell": {"a": 5.474, "c": 12.076}, "sites": [["La", "1a", 0, 0, 0], ["La", "2e", 0, 0, 0.3298], ["Pt", "3g", 0.5, 0, 0.5], ["Pt", "4h", "1/3", "2/3", 0.3169], ["Pt", "6i", 0.5, 0, 0.1274], ["B", "2c", "1/3", "2/3", 0]], "relaxed_in": "r²SCAN", "before_relaxation": {"source": "a guess, made by putting other elements into another crystal's structure, and relaxing or resizing it with learned potentials", "space_group": "P6/mmm", "cell": {"a": 5.479, "c": 12.084}, "sites": [["La", "1a", 0, 0, 0], ["La", "2e", 0, 0, 0.3318], ["Pt", "3g", 0.5, 0, 0.5], ["Pt", "4h", "1/3", "2/3", 0.3169], ["Pt", "6i", 0.5, 0, 0.1277], ["B", "2c", "1/3", "2/3", 0]]}}, "values": {"formation_energy_eV_per_atom": -0.856, "energy_above_hull_meV_per_atom": 19, "cohesive_energy_eV_per_atom": 6.3, "band_gap_eV": 0.0, "states_at_fermi_level_per_eV_per_atom": 0.73, "unenhanced_sommerfeld_coefficient_mJ_per_K2_per_mol_of_atoms": 1.71, "density_g_per_cm3": 15.76, "volume_Å3_per_atom": 17.41, "magnetic_order": "none", "formation_energy_with_spin_orbit_eV_per_atom": -0.827, "band_gap_with_spin_orbit_eV": 0.0, "states_at_fermi_level_with_spin_orbit_per_eV_per_atom": 0.67, "dimensions_of_bonding": 3, "is_polar": false, "nearest_neighbours_Å": {"Pt–B": 2.21, "Pt–Pt": 2.72, "La–Pt": 3.14}, "neighbours": {"La1": "12 Pt at 3.14 Å, 6 B at 3.16 Å and 2 La at 3.98 Å", "La2": "18 Pt (6 at 3.16, 6 at 3.42 and 6 at 3.67 Å) and 1 La at 3.98 Å", "Pt1": "8 Pt (4 at 2.72 and 4 at 2.74 Å) and 4 La at 3.42 Å [icosahedron]", "Pt2": "9 Pt (3 at 2.72, 3 at 2.78 and 3 at 3.16 Å) and 3 La at 3.16 Å", "Pt3": "2 B at 2.21 Å (92° apart), 7 Pt (4 at 2.74, 2 at 2.78 and 1 at 3.08 Å) and 4 La (2 at 3.14 and 2 at 3.67 Å)", "B": "6 Pt at 2.21 Å and 3 La at 3.16 Å [BPt₆La₃ tricapped trigonal prism]"}, "lowest_mixture_of_other_formulas": [{"formula": "La2Pt8B", "space_group": "Amm2", "share_of_atoms": 0.733, "formation_energy_eV_per_atom": -0.911, "structure_is_by_analogy": true}, {"formula": "LaPt6B2", "space_group": "P6/mmm", "share_of_atoms": 0.2, "formation_energy_eV_per_atom": -0.76, "structure_is_from": "Alexandria"}, {"formula": "LaPt5", "space_group": "P6/mmm", "share_of_atoms": 0.067, "formation_energy_eV_per_atom": -0.83, "structure_is_from": "the Materials Project"}], "energy_above_that_mixture_meV_per_atom": 19}, "notes_on_the_results": {"notes": ["The relaxed crystal is itself among the listed phases, one built by analogy with a form of La₃Ni₁₃B₂.", "No lower state came from starting with parallel or opposed spins."]}, "run_times": {"relaxation_and_ground_state": ["The learned potential PET-MAD, first guess at the structure, which DFT may not use (18 atoms): 10 s on 4 vCPUs (AMD EPYC).", "Our DFT code, r²SCAN single point, 8 runs (18 atoms): from 12 s (147 k-points, light settings) to 36 s (147 k-points, spin-polarised, light settings) on 4 vCPUs (AMD EPYC), summing to 3.3 min.", "Our DFT code, r²SCAN single point, 5 runs (spin-polarised, light settings): from 18 s to 29 s (both of those: 18 atoms, 147 k-points) on 16 vCPUs (AMD EPYC), summing to 2.0 min.", "Our DFT code, r²SCAN relaxation, 2 runs (18 atoms): 8 s (147 k-points, 5 steps) and 17 s (324 k-points, 4 steps) on 16 vCPUs (AMD EPYC).", "Our DFT code, r²SCAN single point with band energies (18 atoms, 196 k-points, bands at 76 k-points): 13 s on 16 vCPUs (AMD EPYC).", "Our DFT code, r²SCAN single point with density of states (18 atoms, 81 k-points, 648-point k-mesh for the density of states): 7 s on 16 vCPUs (AMD EPYC).", "Our DFT code, r²SCAN+SOC single point with density of states (18 atoms, 81 k-points, 648-point k-mesh for the density of states): 30 s on 16 vCPUs (AMD EPYC).", "Together these used 67 vCPU-minutes."]}}